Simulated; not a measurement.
{"formula": "C14H26CuO20S2", "space_group": "P-1", "property": "relaxed structure and formation energy", "method": {"name": "r²SCAN+rVV10", "program": "dft", "known_error": "On molecular and organic crystals with hydrogen in our tests, none with a Hubbard U, it put 14 formation energies 0.1 eV per atom below their measured enthalpies, and made volumes 5% too small, on average. Its competing phases and elements may have used any of our builds. Put on one zero, their energies agreed within 0.13 meV per atom in nine of ten, but about one magnetic run in fifty ended in another state."}, "notes": ["The hull is built from a list of measured and predicted phases of these elements, in the same method. Most of those were relaxed by a learned potential and then loosely by DFT, which in a few left the potential's cell as it was.", "In our tests the cohesive energies of 22 transition metals missed by 0.4 eV per atom on average, and a compound carries its elements' errors in proportion.", "The formation energy leaves out zero-point energy, which matters with so much hydrogen.", "The cohesive energy is relative to free atoms, and not to free molecules.", "An organic compound can lie far above the hull and still keep, since its bonds change only over high barriers.", "The groups are judged by their atoms' distances, and leave out bonds to metals.", "A label such as H1 counts that element's sites, in the structure's order.", "The formation energy is relative to fcc Cu, H₂ molecules, graphite, O₂ molecules and orthorhombic S₈.", "Our list of phases has no other structure of this formula, so none was compared.", "r²SCAN binds monovalent Cu in oxides too weakly against divalent Cu and the metal, by about 0.1 eV for each Cu atom in our test against measurement. So it makes Cu₂O unstable against CuO and Cu, though the real one is stable.", "Without a U, the gap in r²SCAN+rVV10 of a compound with moments on an open d shell can be several times too narrow.", "r²SCAN+rVV10 can choose the wrong magnetic order, or give one to a crystal that really has none."], "caution": "Some of these results are doubtful; see the notes after them.", "structure": {"cell": {"a": 6.717, "b": 6.867, "c": 13.258, "alpha": 91.98, "beta": 89.48, "gamma": 110.57}, "sites": [["Cu", "1a", 0, 0, 0], ["H", "2i", 0.0506, 0.3093, 0.1207], ["H", "2i", 0.0639, 0.2691, 0.8382], ["H", "2i", 0.141, 0.0668, 0.433], ["H", "2i", 0.1847, 0.7684, 0.9213], ["H", "2i", 0.1907, 0.3417, 0.6673], ["H", "2i", 0.2059, 0.2532, 0.2736], ["H", "2i", 0.2744, 0.2251, 0.8444], ["H", "2i", 0.2578, -0.009, 0.1366], ["H", "2i", 0.3123, 0.523, 0.921], ["H", "2i", 0.3443, 0.8345, 0.4397], ["H", "2i", 0.3405, 0.6309, 0.0274], ["H", "2i", 0.3644, 0.9563, 0.6835], ["H", "2i", 0.4029, 0.1661, 0.0622], ["C", "2i", 0.1876, 0.2345, 0.434], ["C", "2i", 0.2078, 0.3443, 0.5266], ["C", "2i", 0.2226, 0.3393, 0.3449], ["C", "2i", 0.2657, 0.5632, 0.5284], ["C", "2i", 0.2783, 0.5558, 0.3469], ["C", "2i", 0.2893, 0.6777, 0.6258], ["C", "2i", 0.2998, 0.6669, 0.4378], ["O", "2i", 0.0679, 0.8159, 0.9004], ["O", "2i", 0.1702, 0.2379, 0.6108], ["O", "2i", 0.1772, 0.2739, 0.885], ["O", "2i", 0.1763, 0.8135, 0.2376], ["O", "2i", 0.2707, 0.0416, 0.068], ["O", "2i", 0.2591, 0.5917, 0.7076], ["O", "2i", 0.271, 0.5363, 0.1513], ["O", "2i", 0.3465, 0.8808, 0.6174], ["O", "2i", 0.3634, 0.6618, 0.9558], ["O", "2i", 0.4585, 0.1655, 0.7693], ["S", "2i", 0.3188, 0.6927, 0.2345]], "relaxed_in": "r²SCAN+rVV10", "before_relaxation": {"source": "a measured one from the Crystallography Open Database", "space_group": "P-1", "cell": {"a": 7.03, "b": 7.075, "c": 13.288, "alpha": 92.16, "beta": 90.26, "gamma": 112.24}, "sites": [["Cu", "1a", 0, 0, 0], ["H", "2i", 0.04, 0.304, 0.109], ["H", "2i", 0.077, 0.252, 0.8364], ["H", "2i", 0.1528, 0.1059, 0.4305], ["H", "2i", 0.161, 0.761, 0.929], ["H", "2i", 0.1819, 0.3246, 0.6569], ["H", "2i", 0.2165, 0.2763, 0.2824], ["H", "2i", 0.266, 0.237, 0.842], ["H", "2i", 0.278, 0.015, 0.1326], ["H", "2i", 0.319, 0.545, 0.9187], ["H", "2i", 0.3362, 0.8096, 0.4366], ["H", "2i", 0.354, 0.621, 0.0185], ["H", "2i", 0.3548, 0.9366, 0.6706], ["H", "2i", 0.379, 0.157, 0.064], ["C", "2i", 0.1897, 0.2469, 0.432], ["C", "2i", 0.2072, 0.3543, 0.5239], ["C", "2i", 0.2266, 0.3483, 0.3436], ["C", "2i", 0.2648, 0.5673, 0.5263], ["C", "2i", 0.2795, 0.5597, 0.3456], ["C", "2i", 0.2883, 0.6829, 0.624], ["C", "2i", 0.2996, 0.6687, 0.4359], ["O", "2i", 0.0644, 0.8041, 0.9133], ["O", "2i", 0.167, 0.2469, 0.6076], ["O", "2i", 0.1723, 0.2571, 0.881], ["O", "2i", 0.1877, 0.8067, 0.2336], ["O", "2i", 0.2574, 0.0653, 0.0767], ["O", "2i", 0.2584, 0.6012, 0.7049], ["O", "2i", 0.2751, 0.5366, 0.151], ["O", "2i", 0.3436, 0.88, 0.6146], ["O", "2i", 0.3673, 0.6598, 0.9558], ["O", "2i", 0.4622, 0.1691, 0.7684], ["S", "2i", 0.3225, 0.6921, 0.2329]]}}, "values": {"formation_energy_eV_per_atom": -0.786, "energy_above_hull_meV_per_atom": 116, "cohesive_energy_eV_per_atom": 4.53, "band_gap_eV": 1.73, "gap_is_direct": false, "least_direct_gap_eV": 1.74, "density_g_per_cm3": 1.86, "volume_Å3_per_atom": 9.08, "magnetic_order": "ferromagnetic", "kind_of_order_is_decided_in_this_method": false, "net_moment_μB_per_formula_unit": 1.0, "covalent_groups_of_non_metals_per_formula_unit": {"H2O": 8, "C7H5O6S": 2}, "dimensions_of_bonding": 0, "is_polar": false, "nearest_neighbours_Å": {"H–O": 0.98, "H–C": 1.08, "C–O": 1.23, "C–C": 1.38, "O–S": 1.47, "Cu–O": 1.96}, "neighbours": {"Cu": "6 O (4 at 1.96 and 2 at 2.42 Å) [CuO₆ octahedron, uneven bonds, angles 85 to 95°]", "H1, H2, H8 and H11": "1 O at 0.98 Å, facing 1 O at 1.77 to 1.81 Å (O–H···O 159 to 177°)", "H3, H6 and H10": "1 C at 1.08 Å", "H4, H5, H7, H9, H12 and H13": "1 O at 0.98 to 1.00 Å, facing 1 O at 1.62 to 1.74 Å (O–H···O 149 to 174°)", "C1, C3 and C7": "1 H at 1.08 Å and 2 C at 1.38 to 1.40 Å (C–C–C 120°)", "C2": "1 O at 1.33 Å and 2 C at 1.40 and 1.41 Å", "C4": "3 C (1 at 1.39, 1 at 1.41 and 1 at 1.47 Å)", "C5": "2 C at 1.38 and 1.40 Å (121° apart) and 1 S at 1.76 Å", "C6": "2 O at 1.23 and 1.32 Å (123° apart) and 1 C at 1.47 Å", "O1 and O5": "2 H at 0.98 to 1.00 Å (106 to 110° apart) and 1 Cu at 1.96 Å", "O2 and O8": "1 H at 0.99 Å and 1 C at 1.32 to 1.33 Å", "O3": "2 H at 0.98 Å (105° apart) and 1 Cu at 2.42 Å", "O4, O7 and O10": "1 S at 1.47 Å", "O6": "1 C at 1.23 Å", "O9": "2 H at 0.98 and 0.99 Å (104° apart)", "S": "3 O at 1.47 Å and 1 C at 1.76 Å"}, "lowest_mixture_of_other_formulas": [{"formula": "H2O", "space_group": "R-3", "share_of_atoms": 0.619, "formation_energy_eV_per_atom": -1.067, "structure_is_from": "the Materials Project"}, {"formula": "CO2", "space_group": "Pa-3", "share_of_atoms": 0.167, "formation_energy_eV_per_atom": -1.384, "structure_is_from": "the Materials Project"}, {"formula": "C", "share_of_atoms": 0.167}, {"formula": "CuS2", "space_group": "Pnnm", "share_of_atoms": 0.048, "formation_energy_eV_per_atom": -0.214, "structure_is_from": "the Materials Project"}], "energy_above_that_mixture_meV_per_atom": 116}, "measured": ["Measured at an unlisted temperature: a = 7.030 Å, b = 7.075 Å, c = 13.288 Å, α = 92.16°, β = 90.26° and γ = 112.24° (Acta Crystallographica E, 2003; COD 2202413). The relaxed volume is 6.4% smaller. In the measured cell, the relaxed fractional coordinates put every atom within 0.26 Å of its measured place."], "notes_on_the_results": {"notes": ["DFT reaches this structure both by itself and after a learned potential has taken the relaxation's first steps. No distortion of lower symmetry was looked for, except any that an order of spins or orbitals brings, so the crystal may be unstable against one.", "The lowest orders that were compared lie within 1 meV per magnetic atom of each other, so in this method the crystal would order only below about 10 K, if at all, unless other pairs of spins couple more strongly.", "Its volume ends 6% smaller than in the measured structure from which it began. The calculation leaves out thermal and zero-point expansion.", "The strongest bonds, judged by their lengths, form separate CuO₆H₁₂, C₇H₅O₆S and H₂O groups, and the shortest contact between those is H–O at 1.62 Å. Between atoms other than H it is O–O at 2.61 Å.", "The magnetic order is undecided, since the lowest states are too close to rank with confidence.", "The band gap is indirect, from the zone-boundary point k = (0, 0.5, 0) to the zone-boundary point k = (0.5, −0.5, 0). Both edges of the gap belong to the minority spin. The least direct gap within one spin lies at the zone-boundary point k = (0, 0.5, 0). Here k is in the reciprocal axes of the conventional cell."]}, "run_times": {"relaxation_and_ground_state": ["The learned potential PET-MAD, first guess at the structure, which DFT may not use (63 atoms): 42 s on 4 vCPUs (AMD EPYC).", "r²SCAN+rVV10 single point, 17 runs: from 6 s (63 atoms, 12 k-points, light settings) to 21 s (126 atoms, 9 k-points, spin-polarised, light settings) on 16 vCPUs, summing to 4.0 min.", "r²SCAN+rVV10 relaxation, 4 runs (spin-polarised): from 38 s (63 atoms, 18 k-points, 12 steps) to 58 s (126 atoms, 40 k-points, 2 steps) on 16 vCPUs (AMD EPYC), summing to 3.3 min.", "r²SCAN+rVV10 single point with band energies, 2 runs (63 atoms, 80 k-points, spin-polarised): 40 s (bands at 44 k-points) and 68 s (bands at 54 k-points) on 16 vCPUs (AMD EPYC).", "Together these used 2.5 vCPU-hours."]}}